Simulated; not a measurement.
{"formula": "Y6Bi5Se", "space_group": "C2/m", "property": "orbital make-up of the electronic states", "method": {"name": "r²SCAN+rVV10, with Löwdin's projections of the states", "program": "our DFT code", "known_error": "In our tests on 61 crystals, our DFT code and VASP agreed within 0.05 eV on a centre and 1 point on a share nine times in ten, but another choice of orbitals often changes a share by 10 to 60% of itself, and typically moves a centre by 0.1 eV, or by 0.3 for an early metal's d and 0.7 for a metal's p."}, "notes": ["Our DFT code projects the states on free atoms' orbitals, made orthogonal by Löwdin's method, and our own script averages over energy, so counts and shares are approximate.", "A shell's centre is the mean energy of the middle 80% of its filled states, over all its element's atoms, and its marks are the means around their 10% and 90% points. Its count includes its share of the bonds, so a formally empty shell has one too.", "Energies are from the Fermi level, and states are counted down to −17 eV. A shell may have gaps between its marks, so its centre is a mean and needn't be a level. Weight in a distant band can pull a mark far out, and the centre too.", "Densities of states are of both spins, and are converged to about 5%, except beside narrow peaks and in dips. Those at the Fermi level are averaged over about 0.1 eV, so beside a steep edge they take in its tail.", "The rest of the states lies in shells that aren't named, such as most elements' outer s, or in no orbital, as between the atoms. Most metals' empty p shells aren't projected on, so their neighbours' counts and shares take in part of that weight.", "The d shell of Y is wide enough to take in part of the neighbours' states, so its weight in the filled states and at the Fermi level can be too high.", "These states are calculated without spin–orbit coupling, which would split Bi 6p and Se 4p."], "values": {"filled_shells": {"Y 4d": {"electrons_per_atom": 2.0, "centre_eV": null, "lower_mark_eV": null, "upper_mark_eV": -1.1}, "Bi 6s": {"electrons_per_atom": 1.6, "centre_eV": -11.28, "lower_mark_eV": -11.7, "upper_mark_eV": -10.8}, "Bi 6p": {"electrons_per_atom": 3.9, "centre_eV": -2.75, "lower_mark_eV": -4.2, "upper_mark_eV": -1.6}, "Se 4p": {"electrons_per_atom": 4.7, "centre_eV": -4.68, "lower_mark_eV": -5.1, "upper_mark_eV": -3.2}}, "states_at_the_fermi_level_per_eV_per_atom": 0.2, "mean_states_per_eV_per_atom_in_ranges_from_the_fermi_level": {"−1.5 to 0 eV": 0.18, "−0.3 to 0 eV": 0.16, "0 to 0.3 eV": 0.26, "0 to 1.5 eV": 0.53}, "shares_at_the_fermi_level_percent": {"Y 4d": 81, "Bi 6p": 13, "Se 4p": 1, "the rest": 4}, "states_at_the_fermi_level_per_eV_per_atom_of_its_element": {"Y 4d": 0.33, "Bi 6s": 0.001, "Bi 6p": 0.062, "Se 4p": 0.032}}, "structure": {"cell": {"a": 7.605, "b": 13.168, "c": 7.603, "beta": 109.45}, "sites": [["Y", "4i", 0.2574, 0, 0.7498], ["Y", "8j", 0.2441, 0.3372, 0.7447], ["Bi", "2a", 0, 0, 0], ["Bi", "4g", 0, 0.3301, 0], ["Bi", "4h", 0, 0.166, 0.5], ["Se", "2d", 0, 0.5, 0.5]], "relaxed_in": "r²SCAN+rVV10", "starting_structure": "a calculated one from the Alexandria database"}, "ground_state": {"method": "r²SCAN+rVV10", "program": "our DFT code", "energy_above_hull_meV_per_atom": 5, "magnetic_order": "none"}, "notes_on_the_results": {"notes": ["Part of Y 4d lies far down, among the s bands, which pull its lower mark down to −8.6 eV, and can pull its centre too, which comes out at −2.96 eV, so neither is given as a value.", "Within 1.5 eV of the Fermi level the density of states, per eV and atom and averaged over about 0.1 eV, is highest (0.96) at the upper end of that range. Within 1.5 eV of the Fermi level it is lowest (0.090) at −0.80 eV."]}, "run_times": {"this_property": ["Our DFT code, r²SCAN+rVV10 single point with density of states (12 atoms, 180 k-points, 1,089-point k-mesh for the density of states): 68 s on 16 vCPUs (AMD EPYC)."]}}